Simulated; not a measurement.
{"formula": "Fe", "space_group": "Im-3m", "property": "sound speeds, the Debye temperature, and rough estimates of the thermal conductivity", "method": {"name": "Christoffel's equation for sound, starting from the crystal as relaxed in LDA", "program": "dft", "run_in": "LDA", "by_quantity": ["Debye temperature, longitudinal speed of sound, transverse speed of sound: LDA, from the elastic constants"], "in_general": "The elastic constants, from strained cells in the ground state's own method, give the speeds and the Debye temperature. Cahill's model gives the conductivity of a glass, and Slack's formula a rough one for the crystal, with no scattering calculated and the anharmonicity guessed from Poisson's ratio. In our test on 51 measured crystals, with r²SCAN's elastic constants, Slack's was typically off by a factor of 2.6, either way. The ground state's own program gives the stresses. Our own scripts fit the elastic constants to them, and apply the published formulas."}, "values": {"longitudinal_sound_speed_of_a_polycrystal_in_km/s": 6.79, "shear_sound_speed_of_a_polycrystal_in_km/s": 3.65, "Debye_mean_of_the_sound_speeds_in_km/s": 4.05, "highest_sound_speed_in_any_direction_in_km/s": 7.16, "lowest_sound_speed_in_any_direction_in_km/s": 3.02, "acoustic_impedance_of_a_polycrystal_in_MRayl": 60.4, "Debye_temperature_from_the_elastic_constants_in_K": 552, "least_lattice_thermal_conductivity_at_300_K_by_Cahill's_model_in_W/(m_K)": 1.32, "lattice_thermal_conductivity_at_300_K_by_Slack's_formula_in_W/(m_K)": null}, "structure": {"cell": {"a": 2.752}, "sites": [["Fe", "2a", 0, 0, 0]], "relaxed_in": "LDA", "starting_structure": "a measured one from the Crystallography Open Database"}, "notes_on_the_results": {"notes": ["Sound, from the elastic constants by the DFT code's LDA: in a polycrystal 6.79 km/s lengthwise and 3.65 in shear, from a bulk modulus of 252 GPa, a shear modulus of 119 GPa and a density of 8.90 g/cm³. Its acoustic impedance is 60.4 MRayl.", "The three waves' speeds in km/s are 6.36, 4.15 and 4.15 along a. Over all directions they range from 3.02 to 7.16.", "Debye temperature: 552 K, from a mean speed of 4.05 km/s, which is over the single crystal's directions and weights the slowest waves most.", "Cahill's model gives 1.32 W/(m K) at 300 K for the conductivity that its lattice would have as a glass, which is roughly the least that it could have.", "In LDA it is a metal, whose electrons carry and scatter heat, so Slack's estimate is left out."]}, "run_times": {"this_calculation": ["LDA relaxation in a fixed cell for the elastic constants, 2 runs (1 atom, 34×34×34 k-mesh, spin-polarised, 1 step): 12 to 17 s each on 16 vCPUs.", "LDA relaxation in a fixed cell for the elastic constants (1 atom, 34×34×34 k-mesh, spin-polarised, 1 step): 8 s on 4 vCPUs (AMD EPYC).", "Together these used 8.3 vCPU-minutes."]}}